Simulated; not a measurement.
{"formula": "Y5Si3", "space_group": "P6_3/mcm", "property": "vacancy", "of": {"defect": "Si vacancy", "charge": 0}, "method": {"name": "r²SCAN supercell, relaxed in a fixed cell", "program": "dft", "known_error": "In 25 pure metals the vacancy's energy was 0.3 eV from the measured one on average and up to 1.1 eV off; no alloy or metallic compound was checked, and of magnetic compounds only two oxides, whose O vacancies were 0.3 and 0.9 eV too high."}, "notes": ["It is in a supercell of 48 atoms that repeats every 10.6 Å.", "Its cell was run without spin, so no moment was looked for.", "In the compound the chemical potential of Si is at most its element's, and wherever it is lower, the vacancy costs less by as much."], "caution": "The crystal's structure or ground state is in some doubt; see the notes after the results.", "structure": {"cell": {"a": 8.455, "c": 6.401}, "sites": [["Y", "4d", "1/3", "2/3", 0], ["Y", "6g", 0.2435, 0, 0.25], ["Si", "6g", 0.6062, 0, 0.25]], "relaxed_in": "r²SCAN", "starting_structure": "a calculated one from the Materials Project"}, "values": {"formation_energy_with_its_atom_put_in_its_element_eV": 3.16, "the_same_with_no_atom_moved_eV": 3.33, "element_as": "Si (space group Fd-3m)", "change_of_net_moment_muB": null}, "ground_state": {"method": "r²SCAN", "program": "dft", "energy_above_hull_meV_per_atom": 0, "magnetic_order": "none"}, "notes_on_the_results": {"notes": ["Relaxing moves the nearest atoms: 9 Y by between 0.05 Å inwards and 0.13 Å outwards.", "A learned potential (PET-OMat) gave DFT its first guess, and found no other low minimum by pushing the atoms around this vacancy.", "The remaining notes are on the crystal's structure and ground state.", "Learned potentials relaxed some other structures of this formula and put them higher, and DFT didn't calculate them, so one may still be lower."]}, "run_times": {"this_property": ["The learned potential PET-OMat, relaxations of a supercell with a vacancy (47 atoms, 1 defect position): 23 s on 16 vCPUs (AMD EPYC).", "r²SCAN relaxation in a fixed cell, 2 runs (3×3×3 k-mesh, 4 steps): 1.9 min (47 atoms) and 3.5 min (48 atoms) on 16 vCPUs.", "r²SCAN single point, 3 runs: from 47 s (47 atoms, 3×3×3 k-mesh) to 1.8 min (47 atoms, 112 k-points) on 16 vCPUs, summing to 3.5 min.", "r²SCAN single point (16 atoms, 81 k-points): 20 s on 4 vCPUs (AMD EPYC).", "Together these used 2.5 vCPU-hours.", "Its runs, timed or not, include those on the perfect crystal, but not any shared ones behind its element's energy."]}}